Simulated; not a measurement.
{"formula": "C14H17FO4", "space_group": "P-1", "property": "relaxed structure and formation energy", "method": {"name": "r²SCAN+rVV10", "program": "dft", "known_error": "On molecular and organic crystals with hydrogen in our tests, none with a Hubbard U, it put 14 formation energies 0.1 eV per atom below their measured enthalpies, and made volumes 5% too small, on average. Its competing phases and elements may have used any of our builds. Put on one zero, their energies agreed within 0.13 meV per atom in nine of ten, but about one magnetic run in fifty ended in another state."}, "notes": ["The hull is built from a list of measured and predicted phases of these elements, in the same method. Most of those were relaxed by a learned potential and then loosely by DFT, which in a few left the potential's cell as it was.", "The formation energy leaves out zero-point energy, which matters with so much hydrogen.", "The cohesive energy is relative to free atoms, and not to free molecules.", "An organic compound can lie far above the hull and still keep, since its bonds change only over high barriers.", "The groups are judged by their atoms' distances, and leave out bonds to metals.", "A label such as C1 counts that element's sites, in the structure's order.", "The formation energy is relative to graphite, H₂ molecules, O₂ molecules and F₂ molecules.", "Our list of phases has no other structure of this formula, so none was compared.", "In a crystal of molecules, the gap in r²SCAN+rVV10 was typically 35 to 45% narrower than by G₀W₀ in our tests."], "structure": {"cell": {"a": 7.084, "b": 7.798, "c": 11.633, "alpha": 88.36, "beta": 77.19, "gamma": 73.85}, "sites": [["C", "2i", 0.038, 0.2279, 0.2914], ["C", "2i", 0.0387, 0.5884, 0.7127], ["C", "2i", 0.0752, 0.8763, 0.7373], ["C", "2i", 0.1574, 0.1681, 0.9877], ["C", "2i", 0.221, 0.5088, 0.7452], ["C", "2i", 0.2533, 0.8073, 0.7731], ["C", "2i", 0.2732, 0.2601, 0.5355], ["C", "2i", 0.2875, 0.2916, 0.9675], ["C", "2i", 0.302, 0.3088, 0.7456], ["C", "2i", 0.3221, 0.6219, 0.7802], ["C", "2i", 0.3907, 0.7347, 0.4339], ["C", "2i", 0.4132, 0.2199, 0.6216], ["C", "2i", 0.4265, 0.6255, 0.1679], ["C", "2i", 0.4262, 0.2604, 0.8408], ["H", "2i", 0.0466, 0.4972, 0.3091], ["H", "2i", 0.0925, 0.8645, 0.0271], ["H", "2i", 0.1808, 0.166, 0.3143], ["H", "2i", 0.1334, 0.2239, 0.5692], ["H", "2i", 0.1724, 0.2552, 0.7714], ["H", "2i", 0.1948, 0.4302, 0.9797], ["H", "2i", 0.2344, 0.4013, 0.5142], ["H", "2i", 0.2671, 0.8044, 0.3932], ["H", "2i", 0.3069, 0.6682, 0.2467], ["H", "2i", 0.3503, 0.1833, 0.4532], ["H", "2i", 0.3368, 0.8922, 0.7979], ["H", "2i", 0.3452, 0.7744, 0.5274], ["H", "2i", 0.3592, 0.6438, 0.091], ["H", "2i", 0.3838, 0.2647, 0.0313], ["H", "2i", 0.3833, 0.9545, 0.1174], ["H", "2i", 0.4095, 0.5909, 0.4281], ["H", "2i", 0.4495, 0.0761, 0.6354], ["O", "2i", 0.0207, 0.7684, 0.0363], ["O", "2i", 0.2158, 0.0133, 0.0198], ["O", "2i", 0.4617, 0.9207, 0.178], ["O", "2i", 0.4842, 0.5632, 0.8299], ["F", "2i", 0.0043, 0.0561, 0.7332]], "relaxed_in": "r²SCAN+rVV10", "before_relaxation": {"source": "a measured one from the Crystallography Open Database", "space_group": "P-1", "cell": {"a": 7.099, "b": 8.077, "c": 11.99, "alpha": 89.36, "beta": 77.99, "gamma": 74.58}, "sites": [["C", "2i", 0.0224, 0.2484, 0.2887], ["C", "2i", 0.0483, 0.5749, 0.7159], ["C", "2i", 0.0943, 0.8495, 0.7387], ["C", "2i", 0.1599, 0.1664, 0.9826], ["C", "2i", 0.2294, 0.4962, 0.7468], ["C", "2i", 0.2696, 0.782, 0.7738], ["C", "2i", 0.2786, 0.248, 0.5428], ["C", "2i", 0.288, 0.2886, 0.9618], ["C", "2i", 0.3074, 0.3027, 0.7462], ["C", "2i", 0.333, 0.6038, 0.7804], ["C", "2i", 0.3924, 0.73, 0.4281], ["C", "2i", 0.4195, 0.2181, 0.6258], ["C", "2i", 0.4223, 0.6352, 0.1651], ["C", "2i", 0.4278, 0.2568, 0.8408], ["H", "2i", 0.0279, 0.4942, 0.3024], ["H", "2i", 0.076, 0.859, 0.0305], ["H", "2i", 0.1434, 0.1983, 0.3094], ["H", "2i", 0.1582, 0.218, 0.5774], ["H", "2i", 0.19, 0.2582, 0.7686], ["H", "2i", 0.2031, 0.4056, 0.9694], ["H", "2i", 0.2464, 0.3669, 0.5247], ["H", "2i", 0.2874, 0.7822, 0.3894], ["H", "2i", 0.314, 0.6767, 0.2308], ["H", "2i", 0.3425, 0.1779, 0.4742], ["H", "2i", 0.3439, 0.8524, 0.7926], ["H", "2i", 0.3521, 0.7678, 0.5072], ["H", "2i", 0.3655, 0.654, 0.0976], ["H", "2i", 0.3688, 0.2755, 0.019], ["H", "2i", 0.393, 0.952, 0.125], ["H", "2i", 0.4189, 0.6072, 0.4218], ["H", "2i", 0.4605, 0.0938, 0.6349], ["O", "2i", 0.018, 0.7744, 0.0409], ["O", "2i", 0.2164, 0.0219, 0.0169], ["O", "2i", 0.4645, 0.9197, 0.1767], ["O", "2i", 0.498, 0.545, 0.8271], ["F", "2i", 0.0296, 0.0235, 0.7335]]}}, "values": {"formation_energy_eV_per_atom": -0.356, "energy_above_hull_meV_per_atom": 171, "cohesive_energy_eV_per_atom": 4.8, "band_gap_eV": 3.73, "gap_is_direct": true, "least_direct_gap_eV": 3.73, "density_g_per_cm3": 1.48, "volume_Å3_per_atom": 8.35, "magnetic_order": "none", "covalent_groups_of_non_metals_per_formula_unit": {"C14H17FO4": 1}, "dimensions_of_bonding": 0, "is_polar": false, "nearest_neighbours_Å": {"H–O": 0.98, "C–H": 1.08, "C–O": 1.24, "C–F": 1.36, "C–C": 1.38}, "neighbours": {"C1, C2 and C6": "1 H at 1.08 Å and 2 C at 1.38 to 1.40 Å (C–C–C 117 to 123°)", "C3": "1 F at 1.36 Å and 2 C at 1.38 Å", "C4": "2 O at 1.24 and 1.31 Å (122° apart) and 1 C at 1.49 Å", "C5": "3 C (2 at 1.40 and 1 at 1.50 Å)", "C7 and C11": "3 H at 1.09 Å and 1 C at 1.53 Å", "C8": "2 H at 1.09 Å (109° apart) and 2 C at 1.49 and 1.56 Å (C–C–C 111°)", "C9 and C12": "1 H at 1.09 Å and 3 C at 1.50 to 1.56 Å", "C10": "1 O at 1.36 Å and 2 C at 1.40 Å", "C13": "2 H at 1.09 Å (109° apart), 1 O at 1.43 Å and 1 C at 1.53 Å (O–C–C 115°)", "C14": "1 O at 1.41 Å and 3 C (1 at 1.53, 1 at 1.54 and 1 at 1.56 Å)", "H1, H3, H4, H5, H6, H7, H8, H9, H10, H11, H12, H13, H14, H16 and H17": "1 C at 1.08 to 1.09 Å", "H2": "1 O at 1.01 Å, facing 1 O at 1.63 Å (O–H···O 176°)", "H15": "1 O at 0.98 Å, facing 1 O at 1.78 Å (O–H···O 173°)", "O1 and O3": "1 H at 0.98 to 1.01 Å and 1 C at 1.31 to 1.41 Å", "O2": "1 C at 1.24 Å", "O4": "2 C at 1.36 and 1.43 Å (118° apart)", "F": "1 C at 1.36 Å"}, "lowest_mixture_of_other_formulas": [{"formula": "C", "share_of_atoms": 0.333}, {"formula": "CH4", "space_group": "I-43m", "share_of_atoms": 0.278, "formation_energy_eV_per_atom": -0.258, "structure_is_from": "the Materials Project"}, {"formula": "H2O", "space_group": "R-3", "share_of_atoms": 0.25, "formation_energy_eV_per_atom": -1.067, "structure_is_from": "the Materials Project"}, {"formula": "(H3O)F", "space_group": "Pnma", "share_of_atoms": 0.139, "formation_energy_eV_per_atom": -1.363, "structure_is_from": "the Materials Project"}], "energy_above_that_mixture_meV_per_atom": 171}, "measured": ["Measured at 296 K: a = 7.099 Å, b = 8.077 Å, c = 11.990 Å, α = 89.36°, β = 77.99° and γ = 74.58° (Lee et al., Organic & biomolecular chemistry, 2014; COD 7153897). The relaxed volume is 7.1% smaller. In the measured cell, the relaxed fractional coordinates put every atom but H within 0.28 Å of its measured place, and every H within 0.34 Å. A measured place of H is often rough, above all where it was found with X-rays, which hardly see H and put it too near the atom that it is bonded to."], "notes_on_the_results": {"notes": ["DFT reaches this structure both by itself and after a learned potential has taken the relaxation's first steps. No distortion of lower symmetry was looked for, except any that an order of spins or orbitals brings, so the crystal may be unstable against one.", "Its volume ends 7% smaller than in the measured structure from which it began. The calculation leaves out thermal and zero-point expansion.", "The strongest bonds, judged by their lengths, form separate C₁₄H₁₇O₄F groups, and the shortest contact between those is H–O at 1.63 Å. Between atoms other than H it is O–O at 2.63 Å.", "No moments survive from a start with parallel spins.", "The band gap is direct, at the zone-boundary point k = (0, 0.5, −0.5). The conduction bands are as low at the zone-boundary point k = (0, 0.5, 0), to within 0.01 eV. Here k is in the reciprocal axes of the conventional cell."]}, "run_times": {"relaxation_and_ground_state": ["The learned potential PET-MAD, first guess at the structure, which DFT may not use (72 atoms): 66 s on 4 vCPUs (AMD EPYC).", "r²SCAN+rVV10 single point, 2 runs (72 atoms, 18 k-points, spin-polarised): 13 to 15 s each on 16 vCPUs (AMD EPYC).", "r²SCAN+rVV10 relaxation, 3 runs (72 atoms): from 27 s (12 k-points, 14 steps) to 40 s (18 k-points, 17 steps) on 16 vCPUs (AMD EPYC), summing to 1.7 min.", "r²SCAN+rVV10 single point with band energies, 3 runs (72 atoms, 18 k-points): from 11 s (bands at 15 k-points) to 44 s (bands at 45 k-points) on 16 vCPUs, summing to 89 s.", "Together these used 63 vCPU-minutes."]}}